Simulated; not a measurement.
{"material": "amorphous SiO₂/largely crystalline HfO₂ with an oxide layer of 75% Lu and 25% Ga", "family": "dipole layers between amorphous silica and largely crystalline hafnia", "design": {"dopant": "Ga", "codopant": "Lu", "share": 75}, "added_cations_1e14_per_cm2": {"Ga": 1.81, "Lu": 5.44}, "method": "Learned potentials made this structure. NEP89 quenched the two films, and PET-MAD relaxed them, and then, with every mass set to 25 u, melted the middle of the stack at 5000 K, held it at 3200 K for 4.5 ps, cooled it to 1400 K in 9 ps and then to 100 K, and relaxed it. r²SCAN at 500 eV (PAW, Γ point, dipole correction) then relaxed it for up to 12 steps, towards 0.12 eV/Å. Atoms tagged 0 stayed where the potentials put them, and those tagged 2 moved as one body. The undoped stacks' and crystalline oxides' values were calculated beforehand in the DFT code, with the same PAW files. A threshold shift is the vacuum step of a blank, which is the same stack with a layer of HfO₂, less this stack's.", "check_against_measurements": "This method missed its check: for six elements, differences between mean shifts were 0.32 V off, where 0.25 was allowed and predicting no change gives 0.44. That supports a large change's direction, and not its size. The other quantities are unchecked. No measured shift was compared for Ga. No measured shift was compared for Lu.", "limits": "There is no silicon channel, gate metal or fixed charge, and the layer was put at the interface by hand. The potentials have no explicit long-range electrostatics. PET-MAD's energies favour large dipoles more than r²SCAN's do, so it probably exaggerates differences between layers. The slab's free faces can set its gap. The melt's height is fixed by an assumed volume for each oxide, which the added thickness mostly repeats.", "note": "This is one small glass. Its step scatters from glass to glass by 0.6 to 1.2 V, depending on the layer, so only the mean of many is a prediction. A state's shares are as the DFT code divides it among the atoms, and another division would give other shares.", "zero_of_the_shifts": "The blank only adds HfO₂ to HfO₂, which should shift nothing, yet its vacuum step lies 0.26 ± 0.05 V from that of the stack with no layer, for an unknown cause. So the zero of these shifts is unsure by about that much, and those from the blank were mostly more negative than the measured ones. This layer's mean shift is negative from the blank and positive from the stack with no layer, so the calculation doesn't show which way it moves a threshold.", "threshold_shift_of_all_cells_V": {"mean": -0.138, "standard_error": 0.07, "cells": 128, "mean_from_the_stack_with_no_layer": 0.127}, "r2SCAN": {"vacuum_step_hafnia_less_silica_eV": -0.124, "slab_gap_eV": 4.113, "highest_filled_state_shares": {"O": 0.95, "Si": 0.0, "Hf": 0.04, "Lu": 0.0, "Ga": 0.0}, "lowest_empty_state_shares": {"O": 0.6, "Si": 0.06, "Hf": 0.17, "Lu": 0.09, "Ga": 0.07}, "threshold_shift_V": -1.705, "largest_force_left_eV_per_angstrom": 0.072, "dopants": {"Ga": {"effective_coordination_number": 3.91, "oxygen_bond_angstrom": 1.84, "share_of_its_oxygens_on_Si": 0.62, "share_of_its_oxygens_on_Hf": 0.38}, "Lu": {"effective_coordination_number": 4.91, "oxygen_bond_angstrom": 2.206, "share_of_its_oxygens_on_Si": 0.4, "share_of_its_oxygens_on_Hf": 0.64}}, "Si_O_Si_bridges": 43, "oxygens_on_one_Si": 10, "O_O_bonds": 0}, "structure_from_the_learned_potentials": {"cell_angstrom": [10.5, 10.5, 29.0], "elements": "O O Si O O Si O O O O Si Si O Si O O Si Si Si O Si O O O Si Si O O O O Si Si O O O O Si O O O O O Si O Si Si O Si O O O O Si O O O O O O O O Si O Si Si Si O O Si O O O O O Hf O O O O O O Hf Hf Hf Hf O Hf Hf O O O O O O O Hf O Hf O O O O O O Hf O Hf Hf O O Hf O Hf O O O O O Hf Hf Hf O O Hf O O O Hf O O O Hf Hf O O Hf O O O O Hf Hf O O Lu O O O O O O O O Lu Lu O Ga O Lu Lu Lu O O Ga", "tags": "10011100110111100111001010010100011010000001010000110001011001111111010121122121211112211111222221211221122211222122111111112222111221221211222211111111111111111111", "positions_angstrom": [[9.672, 5.346, 11.093], [4.109, 6.675, 7.346], [1.584, 4.051, 7.87], [9.168, 9.848, 12.107], [6.692, 5.532, 11.288], [10.486, 4.128, 10.364], [2.352, 7.379, 5.593], [8.678, 5.124, 7.487], [3.726, 1.854, 10.286], [9.144, 3.48, 9.61], [1.629, 8.667, 6.314], [8.291, 5.897, 11.728], [1.049, 8.832, 13.073], [1.772, 8.765, 9.521], [6.02, 7.434, 14.284], [1.655, 8.47, 7.94], [7.398, 9.168, 8.403], [3.14, 6.574, 11.333], [7.996, 9.025, 11.379], [1.256, 6.852, 14.798], [3.836, 0.393, 6.172], [2.869, 3.189, 7.402], [1.9, 6.02, 12.196], [0.127, 3.354, 7.706], [1.768, 5.67, 13.833], [7.943, 5.652, 6.123], [7.91, 9.407, 5.303], [0.434, 8.916, 10.434], [6.96, 10.434, 7.483], [2.704, 7.624, 10.194], [5.672, 6.67, 7.766], [6.789, 10.482, 5.862], [5.194, 10.15, 5.622], [2.392, 10.247, 9.621], [4.221, 7.144, 12.404], [5.534, 3.272, 6.528], [0.266, 9.616, 11.906], [0.074, 8.82, 5.826], [6.182, 8.06, 8.462], [6.534, 6.389, 6.435], [7.602, 4.289, 5.25], [2.514, 9.981, 5.92], [3.943, 3.288, 6.172], [4.944, 10.088, 10.062], [9.007, 8.393, 6.029], [5.34, 10.252, 11.634], [3.984, 0.674, 7.777], [2.973, 6.073, 6.34], [8.116, 2.613, 7.153], [3.692, 1.853, 5.418], [0.674, 3.128, 11.398], [1.289, 4.528, 9.446], [9.042, 3.619, 8.001], [3.614, 4.779, 5.518], [7.008, 1.477, 5.217], [4.102, 5.44, 10.612], [8.846, 6.849, 5.476], [9.755, 2.276, 13.347], [8.176, 5.298, 13.223], [8.65, 8.45, 7.627], [5.913, 5.393, 8.734], [3.775, 0.502, 9.368], [5.792, 1.285, 11.842], [4.903, 2.497, 11.232], [0.706, 2.115, 12.634], [5.591, 4.952, 10.207], [8.335, 7.464, 11.432], [5.79, 3.365, 10.199], [7.038, 2.917, 5.987], [7.862, 9.588, 9.868], [1.665, 5.462, 7.092], [3.261, 5.146, 14.258], [0.431, 5.937, 23.776], [6.521, 5.586, 19.627], [8.183, 4.398, 19.755], [8.071, 7.679, 21.767], [5.35, 0.683, 21.962], [5.704, 4.092, 14.815], [8.115, 2.427, 23.722], [3.978, 5.893, 20.105], [0.425, 2.438, 23.781], [7.432, 8.185, 15.667], [9.318, 7.64, 18.908], [5.754, 6.771, 18.112], [3.234, 0.642, 19.583], [0.424, 9.44, 23.783], [6.823, 4.178, 23.349], [2.511, 7.36, 19.665], [9.472, 9.38, 19.84], [9.157, 2.527, 20.037], [3.702, 7.245, 17.976], [0.207, 0.014, 14.803], [8.071, 4.176, 21.764], [8.115, 9.424, 23.728], [5.35, 4.183, 21.959], [1.573, 7.689, 23.354], [0.1, 0.685, 21.965], [0.146, 8.454, 15.124], [2.821, 7.694, 21.767], [3.368, 8.866, 15.008], [0.951, 0.604, 12.005], [8.071, 0.675, 21.769], [5.35, 7.686, 21.961], [1.57, 1.305, 18.936], [3.331, 8.967, 17.044], [0.098, 7.688, 21.967], [4.235, 2.434, 22.248], [6.821, 7.679, 23.352], [7.215, 7.945, 18.898], [7.036, 6.304, 16.608], [1.571, 0.688, 23.357], [8.12, 5.923, 23.722], [9.486, 2.432, 22.251], [4.0, 0.263, 17.697], [5.674, 2.431, 23.776], [2.866, 9.44, 23.727], [4.513, 3.455, 12.453], [8.866, 8.052, 14.364], [5.005, 4.126, 19.539], [8.039, 1.868, 18.448], [5.708, 0.442, 16.533], [5.2, 4.689, 17.631], [9.416, 1.045, 17.253], [6.936, 4.181, 16.367], [2.822, 4.186, 21.763], [2.872, 5.938, 23.717], [2.869, 2.441, 23.725], [9.488, 5.932, 22.25], [8.476, 3.388, 15.275], [5.549, 8.732, 16.789], [2.291, 9.269, 19.108], [9.484, 9.435, 22.254], [6.82, 0.678, 23.354], [4.625, 9.512, 20.196], [5.678, 5.932, 23.773], [4.238, 5.935, 22.245], [6.615, 2.978, 19.588], [0.1, 4.183, 21.965], [0.777, 7.068, 18.909], [6.655, 2.189, 16.789], [1.576, 4.186, 23.352], [4.234, 9.435, 22.252], [5.673, 9.431, 23.78], [2.821, 0.692, 21.77], [2.316, 0.01, 13.986], [0.65, 4.51, 13.937], [9.278, 8.239, 16.934], [2.022, 2.148, 13.602], [4.077, 2.415, 20.098], [1.382, 9.222, 16.673], [6.55, 9.273, 12.063], [4.323, 1.088, 15.165], [9.289, 5.996, 20.114], [0.378, 10.327, 18.267], [3.846, 3.042, 14.423], [6.793, 0.297, 18.489], [4.561, 8.386, 13.737], [8.372, 3.908, 17.839], [6.766, 9.592, 20.135], [8.972, 1.166, 15.173], [5.476, 5.529, 13.358], [4.137, 9.894, 12.665], [7.286, 10.246, 15.388], [9.415, 4.093, 13.926]]}, "structure_after_r2SCAN": {"cell_angstrom": [10.5, 10.5, 29.0], "elements": "O O Si O O Si O O O O Si Si O Si O O Si Si Si O Si O O O Si Si O O O O Si Si O O O O Si O O O O O Si O Si Si O Si O O O O Si O O O O O O O O Si O Si Si Si O O Si O O O O O Hf O O O O O O Hf Hf Hf Hf O Hf Hf O O O O O O O Hf O Hf O O O O O O Hf O Hf Hf O O Hf O Hf O O O O O Hf Hf Hf O O Hf O O O Hf O O O Hf Hf O O Hf O O O O Hf Hf O O Lu O O O O O O O O Lu Lu O Ga O Lu Lu Lu O O Ga", "tags": "10011100110111100111001010010100011010000001010000110001011001111111010121122121211112211111222221211221122211222122111111112222111221221211222211111111111111111111", "positions_angstrom": [[9.699, 5.294, 11.122], [4.109, 6.675, 7.346], [1.584, 4.051, 7.87], [9.187, 9.773, 12.129], [6.718, 5.504, 11.294], [10.496, 4.076, 10.383], [2.352, 7.379, 5.593], [8.678, 5.124, 7.487], [3.768, 1.825, 10.278], [9.144, 3.466, 9.605], [1.629, 8.667, 6.314], [8.315, 5.839, 11.764], [1.05, 8.755, 13.134], [1.797, 8.734, 9.535], [6.017, 7.352, 14.354], [1.655, 8.47, 7.94], [7.398, 9.168, 8.403], [3.173, 6.557, 11.362], [8.012, 8.966, 11.391], [1.248, 6.755, 14.831], [3.836, 0.393, 6.172], [2.869, 3.189, 7.402], [1.922, 6.0, 12.207], [0.127, 3.354, 7.706], [1.769, 5.604, 13.832], [7.943, 5.652, 6.123], [7.91, 9.407, 5.303], [0.474, 8.857, 10.471], [6.96, 10.434, 7.483], [2.748, 7.592, 10.192], [5.672, 6.67, 7.766], [6.789, 10.482, 5.862], [5.194, 10.15, 5.622], [2.407, 10.221, 9.623], [4.251, 7.123, 12.436], [5.534, 3.272, 6.528], [0.288, 9.54, 11.954], [0.074, 8.82, 5.826], [6.182, 8.06, 8.462], [6.534, 6.389, 6.435], [7.602, 4.289, 5.25], [2.514, 9.981, 5.92], [3.943, 3.288, 6.172], [4.944, 10.036, 10.081], [9.007, 8.393, 6.029], [5.349, 10.202, 11.659], [3.984, 0.674, 7.777], [2.973, 6.073, 6.34], [8.116, 2.613, 7.153], [3.692, 1.853, 5.418], [0.656, 3.023, 11.386], [1.299, 4.488, 9.457], [9.042, 3.619, 8.001], [3.614, 4.779, 5.518], [7.008, 1.477, 5.217], [4.131, 5.412, 10.65], [8.846, 6.849, 5.476], [9.77, 2.193, 13.398], [8.176, 5.204, 13.242], [8.65, 8.45, 7.627], [5.913, 5.393, 8.734], [3.795, 0.467, 9.376], [5.844, 1.233, 11.815], [4.947, 2.455, 11.231], [0.712, 2.044, 12.66], [5.616, 4.938, 10.217], [8.361, 7.407, 11.457], [5.814, 3.349, 10.199], [7.038, 2.917, 5.987], [7.88, 9.54, 9.876], [1.665, 5.462, 7.092], [3.261, 5.078, 14.252], [0.322, 5.706, 23.882], [6.413, 5.384, 19.738], [8.072, 4.192, 19.868], [7.962, 7.447, 21.873], [5.242, 0.452, 22.068], [5.704, 4.021, 14.865], [8.007, 2.195, 23.828], [3.865, 5.66, 20.202], [0.317, 2.206, 23.887], [7.42, 8.046, 15.789], [9.259, 7.42, 19.018], [5.702, 6.562, 18.203], [3.139, 0.436, 19.682], [0.315, 9.208, 23.888], [6.714, 3.946, 23.455], [2.466, 7.169, 19.754], [9.42, 9.15, 19.941], [9.052, 2.305, 20.138], [3.665, 7.068, 18.064], [0.156, -0.093, 14.851], [7.962, 3.944, 21.87], [8.006, 9.192, 23.834], [5.241, 3.951, 22.065], [1.464, 7.457, 23.459], [-0.008, 0.454, 22.071], [0.111, 8.337, 15.182], [2.712, 7.463, 21.872], [3.401, 8.794, 15.076], [0.964, 0.527, 12.054], [7.962, 0.443, 21.875], [5.241, 7.455, 22.067], [1.476, 1.091, 19.037], [3.305, 8.794, 17.13], [-0.01, 7.456, 22.072], [4.126, 2.202, 22.354], [6.713, 7.447, 23.458], [7.156, 7.746, 18.985], [7.004, 6.139, 16.699], [1.462, 0.456, 23.462], [8.011, 5.691, 23.828], [9.377, 2.201, 22.357], [3.953, 0.094, 17.792], [5.565, 2.2, 23.882], [2.758, 9.208, 23.833], [4.55, 3.376, 12.474], [8.826, 7.921, 14.449], [4.899, 3.91, 19.621], [7.99, 1.687, 18.53], [5.659, 0.29, 16.627], [5.145, 4.5, 17.711], [9.371, 0.873, 17.327], [6.913, 4.024, 16.447], [2.713, 3.954, 21.869], [2.763, 5.706, 23.823], [2.76, 2.21, 23.831], [9.379, 5.7, 22.356], [8.48, 3.301, 15.34], [5.507, 8.583, 16.87], [2.225, 9.068, 19.152], [9.375, 9.203, 22.36], [6.711, 0.446, 23.46], [4.522, 9.27, 20.286], [5.569, 5.7, 23.879], [4.13, 5.703, 22.351], [6.517, 2.778, 19.641], [-0.009, 3.951, 22.071], [0.726, 6.87, 19.016], [6.637, 2.025, 16.84], [1.467, 3.954, 23.457], [4.125, 9.204, 22.358], [5.564, 9.2, 23.886], [2.712, 0.46, 21.876], [2.291, -0.062, 14.122], [0.641, 4.446, 13.891], [9.27, 8.07, 17.028], [2.028, 2.075, 13.634], [3.988, 2.196, 20.195], [1.37, 9.112, 16.691], [6.566, 9.221, 12.072], [4.289, 1.02, 15.252], [9.194, 5.782, 20.211], [0.305, 10.098, 18.335], [3.855, 2.967, 14.461], [6.741, 0.106, 18.568], [4.589, 8.346, 13.79], [8.314, 3.74, 17.946], [6.669, 9.4, 20.225], [8.931, 1.055, 15.255], [5.488, 5.459, 13.396], [4.166, 9.866, 12.719], [7.261, 10.101, 15.498], [9.41, 3.998, 13.975]]}, "run_times": ["melt and quench of 2 cells with the learned potential PET-MAD, 64 runs (164 atoms): 2,304 to 6,166 s each on 4 vCPUs (AMD EPYC, Intel Xeon).", "r²SCAN relaxation, 128 runs (164 atoms): 111 to 1,505 s each on 16 vCPUs (AMD EPYC, Intel Xeon).", "HSE06 single point, 4 runs (164 atoms): 470 to 1,416 s each on 16 vCPUs (AMD EPYC, Intel Xeon)."]}